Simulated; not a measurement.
{"formula": "Ag3RhF6", "space_group": "C2/m", "property": "point defect", "of": {"defect": "F vacancy", "site_is_one_of": [["F", "4i", 0.2717, 0, 0.4261], ["F", "8j", 0.0796, 0.2585, 0.7804]]}, "method": {"name": "r²SCAN supercell at one k-point, searched from several starting structures in PBEsol, corrected for its size, and set against HSE06's band edges", "program": "VASP 6.6.1, with our DFT code for the band edges and the permittivity, and pydefect 0.10.1 for the correction", "known_error": "Seven anion vacancies' levels were 0.6 eV from measured ones on average; formation energies were 0.5 eV off for Schottky and Frenkel pairs, nearly all in halides, and a like calculation of neutral oxygen vacancies was 0.8 eV off."}, "notes": ["Charges from +1 to −1 were calculated, in a supercell of 60 atoms whose images lie 9.7 Å apart. There, at one mean-value k-point, away from Γ, VASP relaxed seven defect structures with PBEsol, and then, with r²SCAN, the best at each charge that the defect held. A relaxation stops, often at its first step in the second functional, once it is predicted to gain under 4 meV more in the first or 8 meV in the second, and that gain is counted. One that runs out of steps may have up to 50 meV left. The size correction (after Kumagai and Oba) uses a static permittivity of 6.8 to 11.2 by axis.", "The remaining notes are on the crystal's structure and ground state.", "r²SCAN puts Cu's and Ag's filled d levels too high, so such a compound's gap is typically 1 to 2 eV too narrow, and can close."], "caution": "Some of these results are doubtful; see the notes after them.", "structure": {"cell": {"a": 9.746, "b": 5.559, "c": 6.318, "beta": 126.3}, "sites": [["Ag", "2a", 0, 0, 0], ["Ag", "4i", 0.3005, 0, 0.8139], ["Rh", "2d", 0, 0.5, 0.5], ["F", "4i", 0.2717, 0, 0.4261], ["F", "8j", 0.0796, 0.2585, 0.7804]], "relaxed_in": "r²SCAN", "starting_structure": "a calculated one from the Alexandria database"}, "values": {"stable_charges": null, "transition_levels": null, "formation_energy_with_fermi_level_at_valence_band_top_eV": null, "formation_energy_with_fermi_level_in_mid_gap_eV": null}, "ground_state": {"method": "r²SCAN", "program": "our DFT code", "energy_above_hull_meV_per_atom": 0, "magnetic_order": "none"}, "notes_on_the_results": {"notes": ["The band edges are HSE06's, by our DFT code, 2.7 eV apart. Aligned by the mean electrostatic potential, HSE06's valence-band top lies 1.10 eV below r²SCAN's, and its conduction-band bottom 0.43 eV above r²SCAN's, whose gap is 1.15 eV with the supercell's settings. Unless it is said below, a deep level stays put while those edges move, so its depth changes by that edge's shift.", "The defect's levels aren't settled, since at a charge of 0 and −1 the whole cell rearranged. Started from the same rearrangement, the perfect supercell falls by 0.54 eV in PBEsol, so at the search's rough settings the crystal itself isn't stable.", "The study goes on without counting those runs of the defect, so none of the numbers below is settled. That leaves no calculated state at a charge of 0 and −1, though one there may be stable. It may lie far lower, so any formation energy below may be far too high, and any charge beyond those that were calculated is a guess. As the Fermi level rises through the gap, the defect's charge goes from +1 to 0. (+1/0) isn't settled: at a charge of 0, a state that holds its electron may be missing. It isn't known whether the defect can turn negative.", "At a charge of +1, its nearest Rh (at first 1.99 Å away) moves about 0.1 Å inwards, and its 2 nearest Ag (at first 2.29 to 2.41 Å away) move by under 0.05 Å on average.", "Formation energy, not settled: 1.86 eV with the Fermi level in mid-gap (0.52 eV at the valence-band top and 3.09 eV or less at the conduction-band bottom), under the conditions of growth that favour the defect most, with a chemical potential, counted from the element at 0 K, of −2.36 eV for F, in equilibrium with solid Ag₂F from the Materials Project and solid RhF₃ from the Materials Project. Under the conditions that favour it least, it costs 0.67 eV more.", "At a charge of 0 and −1 at least one starting structure didn't settle, or rearranged the whole cell, and is left out. It didn't settle on every site, so a lower one may have been missed. Not every starting structure settled in the search for a distortion that traps an electron at a charge of +1, so a lower state at a charge of 0 may have been missed.", "These further numbers aren't settled. States at a charge of 0 and −1 aren't counted, since the whole cell rearranged. If they are counted, then by r²SCAN's own states, at +1, 0 and −1, (+1/0) lies 0.46 eV above the valence-band top, and (0/−1) lies 0.93 eV below the conduction-band bottom. A rearranged cell's energy may include the 0.54 eV that the perfect supercell gains too. The formation energy in mid-gap is then 0.98 eV, under the conditions of growth that favour the defect most. At a charge of 0 the search for a trapped electron found one that is bound by 1.54 eV, but its level reached the gap's other edge, where this method can't follow it. The distortion that traps the electron costs 0.34 eV, so that its light would peak at 0.80 eV.", "Another form of this crystal is 3 meV per atom lower, so this one may be unstable to a distortion that this supercell can't hold."]}, "run_times": {"this_property": ["Our DFT code, r²SCAN single point (10 atoms, 4×4×4 k-mesh): 10 s on 4 vCPUs (AMD EPYC).", "Our DFT code, HSE06 single point with band energies (10 atoms, 5×5×5 k-mesh, bands at 1 k-point): 44 s on 16 vCPUs (AMD EPYC).", "Our DFT code, r²SCAN single point with band energies (10 atoms, 144 k-points, bands at 4 k-points): 12 s on 4 vCPUs (AMD EPYC).", "Our DFT code, r²SCAN DFPT Γ-point phonons, permittivity and Born charges with their ground state (10 atoms, 180 k-points, further k-points of its own for the field's response): 62 s on 16 vCPUs (AMD EPYC).", "pydefect, finite-size charge corrections, 13 runs: 2 to 3 s each on 4 vCPUs, summing to 28 s.", "Its runs, timed or not, include those on the perfect crystal, and any on an element, but not those behind its hull of competing phases."]}}